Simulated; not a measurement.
{"formula": "Ca2Mg3Sn4", "space_group": "Cmce", "property": "optical response and colour of a metal", "method": {"name": "r²SCAN", "program": "dft", "known_error": "In our tests on 21 metals, its reflectance near 633 nm missed the measured one by 4 percentage points in the median, but by 19 to 28 in copper, TiN and AuAl₂, and in an earlier test by 38 in VN."}, "notes": ["The spectrum is that of independent particles, without local fields or spin–orbit coupling. The free electrons' damping isn't calculated, but taken as 0.1 eV. The transitions between bands are smeared by 0.1 eV, and their lifetimes, which would smooth peaks and dips, are left out.", "A reflectance is a flat surface's at normal incidence, and the colour is that of its mirror reflection in daylight. They and ε are means over polarisations. The film is free-standing and has that mean ε, and the sunlight is AM1.5G. The sphere is far smaller than the wavelength, and a value for a range is a mean over photon energy. The dip is the lowest clear local minimum from 390 to 750 nm, and its place is only rough.", "The lowest plasmon is taken as the first energy at which ε₁ rises through zero with an ε₂ under 2, or under 5 if that zero is sharp. The strongest peak of energy loss can lie far higher. Over 8 eV ε₁ often grazes zero, so the plasmon can be many eV wide, and another zero could have counted. Its energy hasn't been tested against measurement."], "values": {"unscreened_plasma_energy_of_free_electrons_eV": 3.78, "least_unscreened_plasma_energy_over_polarisations_eV": 2.88, "polarisation_of_plasmon_and_onset": "along a", "lowest_plasmon_eV": 12.44, "interband_onset_eV": null, "reflectance_percent": {"450 nm": 55, "550 nm": 51, "633 nm": 51, "650 nm": 52}, "permittivity_at_633_nm": {"ε1": -0.97, "ε2": 9.9}, "dip_in_reflectance": {"wavelength_nm": 580, "reflectance_percent": 50}, "interband_ε2": {"0.5 eV": 127, "0.75 eV": 71, "1 eV": 34, "1.25 eV": 17, "1.5 eV": 9.5, "2 eV": 11, "3 eV": 14, "5 eV": 4.8}, "plasmonic_quality_−ε1/ε2_at_633_nm": 0.1, "colour_CIELAB": {"L*": 77, "a*": 1, "b*": -4, "C*": 5}, "sunlight_absorbed_by_an_opaque_piece_percent": 33, "daylight_through_a_10_nm_film_percent": 31, "width_of_hyperbolic_range_eV": 0.0, "absorption_of_a_small_sphere_in_water_um2_per_um3": {"400 to 700 nm": 18, "700 to 1350 nm": 5.5}, "mean_interband_ε2_from_800_to_2500_nm": 45}, "structure": {"cell": {"a": 6.393, "b": 17.043, "c": 8.684}, "sites": [["Ca", "8f", 0, 0.1105, 0.4127], ["Mg", "4a", 0, 0, 0], ["Mg", "8e", 0.25, 0.2821, 0.25], ["Sn", "8e", 0.25, 0.451, 0.25], ["Sn", "8f", 0, 0.1838, 0.0403]], "relaxed_in": "r²SCAN", "starting_structure": "a calculated one from the Alexandria database"}, "ground_state": {"method": "r²SCAN", "program": "dft", "energy_above_hull_meV_per_atom": 123, "magnetic_order": "none"}, "notes_on_the_results": {"notes": ["The free electrons' plasma energy is 3.78 eV (4.3 along a, 2.9 along b and 4.0 along c). The plasmon is given for light polarised along a, where the crystal conducts best. With the transitions between bands, the lowest plasmon lies at 12.44 eV, where that polarisation's ε₁ rises through zero and ε₂, with the free electrons' part, is 0.16.", "Up to 8 eV, the mean ε₂ of the transitions between bands has a local peak of 16 at 2.6 eV. For light polarised along a, the ε₂ of the transitions between bands is already over 1 at 0.3 eV, the lowest energy that is looked at, so no onset is given. A clear window, in which it stays under 1 just above the plasmon, is looked for only where the plasmon lies under 5 eV.", "At 633 nm, by axis, ε is −8.8 + 8.1i along a, 7.3 + 12i along b and −1.4 + 9.4i along c. Depending on the polarisation, it reflects 68% along a, 40% along b and 45% along c, a contrast of 28 points.", "The absorption of a small sphere of it in water has no strong, clear peak between 0.5 and 5 eV, but rises to 110 μm² per μm³ by 5 eV. The sphere's plasmon needs ε₁ near −3.5 and a small ε₂.", "From 1.75 eV to 2.53 eV, ε₁ is negative for one polarisation and positive for another. But to count as hyperbolic it has to be larger in size than ε₂ in both, and no such range is 0.05 eV wide. Within that stretch it comes nearest at 1.96 eV, where ε is −8.8 + 8.1i along a, 7.4 + 12i along b and −1.4 + 9.4i along c."]}, "run_times": {"this_property": ["r²SCAN single point with independent-particle optics (18 atoms, 144 k-points, 259 bands, k·p interpolation between the k-points): 82 s on 16 vCPUs (Intel Xeon)."]}}